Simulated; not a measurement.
{"formula": "Zr2TaRu", "space_group": "Imm2", "property": "optical response and colour of a metal", "method": {"name": "r²SCAN", "program": "dft", "known_error": "In our tests on 21 metals, its reflectance near 633 nm missed the measured one by 4 percentage points in the median, but by 19 to 28 in copper, TiN and AuAl₂, and in an earlier test by 38 in VN."}, "notes": ["The spectrum is that of independent particles, without local fields or spin–orbit coupling. The free electrons' damping isn't calculated, but taken as 0.1 eV. The transitions between bands are smeared by 0.1 eV, and their lifetimes, which would smooth peaks and dips, are left out.", "A reflectance is a flat surface's at normal incidence, and the colour is that of its mirror reflection in daylight. They and ε are means over polarisations. The film is free-standing and has that mean ε, and the sunlight is AM1.5G. The sphere is far smaller than the wavelength, and a value for a range is a mean over photon energy.", "The lowest plasmon is taken as the first energy at which ε₁ rises through zero with an ε₂ under 2, or under 5 if that zero is sharp. The strongest peak of energy loss can lie far higher. Over 8 eV ε₁ often grazes zero, so the plasmon can be many eV wide, and another zero could have counted. Its energy hasn't been tested against measurement."], "structure": {"cell": {"a": 3.263, "b": 4.759, "c": 9.668}, "sites": [["Zr", "2a", 0, 0, 0], ["Zr", "2b", 0, 0.5, 0.231], ["Ta", "2a", 0, 0, 0.4628], ["Ru", "2b", 0, 0.5, 0.7399]], "relaxed_in": "r²SCAN", "starting_structure": "a calculated one from the Alexandria database"}, "values": {"unscreened_plasma_energy_of_free_electrons_eV": 4.52, "least_unscreened_plasma_energy_over_polarisations_eV": 3.3, "polarisation_of_plasmon_and_onset": "along a", "lowest_plasmon_eV": 13.74, "interband_onset_eV": null, "reflectance_percent": {"450 nm": 56, "550 nm": 61, "633 nm": 61, "650 nm": 60}, "permittivity_at_633_nm": {"ε1": -0.3, "ε2": 31}, "interband_ε2": {"0.5 eV": 68, "0.75 eV": 32, "1 eV": 34, "1.25 eV": 42, "1.5 eV": 36, "2 eV": 30, "3 eV": 19, "5 eV": 14}, "plasmonic_quality_−ε1/ε2_at_633_nm": 0.01, "colour_CIELAB": {"L*": 82, "a*": -2, "b*": 4, "C*": 4}, "sunlight_absorbed_by_an_opaque_piece_percent": 38, "daylight_through_a_10_nm_film_percent": 15, "width_of_hyperbolic_range_eV": 0.0, "absorption_of_a_small_sphere_in_water_um2_per_um3": {"400 to 700 nm": 11, "700 to 1350 nm": 3.8}, "mean_interband_ε2_from_800_to_2500_nm": 39}, "ground_state": {"method": "r²SCAN", "program": "dft", "energy_above_hull_meV_per_atom": 114, "magnetic_order": "none"}, "notes_on_the_results": {"notes": ["The free electrons' plasma energy is 4.52 eV (5.2 along a, 4.8 along b and 3.3 along c). The plasmon is given for light polarised along a, where the crystal conducts best. That polarisation's ε₁ first rises through zero at 0.93 eV, but with an ε₂ of 29 that is too damped to count as a plasmon. The lowest zero that is sharp, or has little loss, is the plasmon at 13.74 eV.", "Up to 8 eV, the mean ε₂ of the transitions between bands has a local peak of 42 at 1.2 eV. For light polarised along a, the ε₂ of the transitions between bands is already over 1 at 0.3 eV, the lowest energy that is looked at, so no onset is given. A clear window, in which it stays under 1 just above the plasmon, is looked for only where the plasmon lies under 5 eV.", "At 633 nm, by axis, ε is −6.2 + 36i along a, −1.6 + 28i along b and 6.9 + 29i along c. Depending on the polarisation, it reflects 65% along a, 60% along b and 56% along c, a contrast of 9 points.", "The absorption of a small sphere of it in water has no strong, clear peak between 0.5 and 5 eV, but rises to 38 μm² per μm³ by 5 eV. The sphere's plasmon needs ε₁ near −3.5 and a small ε₂.", "From 1.23 eV to 2.34 eV, ε₁ is negative for one polarisation and positive for another, and that is the widest of several such stretches. But to count as hyperbolic it has to be larger in size than ε₂ in both, and no such range is 0.05 eV wide. Within that stretch it comes nearest at 2.05 eV, where ε is −7.5 + 32i along a, −1.8 + 27i along b and 6.9 + 29i along c."]}, "run_times": {"this_property": ["r²SCAN single point with independent-particle optics (4 atoms, 960 k-points, 480-point k-mesh for the optics, 71 bands, k·p interpolation between the k-points): 88 s on 4 vCPUs (Intel Xeon)."]}}